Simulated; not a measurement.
{"step": "SiH4* + F* → SiH3* + HF*", "covered_by": "F*, 24 in the cell, or 15.7 a nm²", "face": "TaSi₂(10-12)", "about": "Part of a network of reactions for the thermal atomic layer deposition of TaSi2 on itself. The slab was cut from the crystal at rev-vdW-DF2's lattice (a = 4.800, c = 6.586 Å), and is 7.6 Å thick, with its lowest 52% of atoms held and Si outermost. In rev-vdW-DF2 it had the lowest surface energy of 24 endings of 6 low-index faces that aren't polar, each in its smallest cell, at chemical potentials midway between those of the film's equilibria with its two neighbouring solids. In rev-vdW-DF2's tests of this slab with Cl, CO and an adatom, a finer k-mesh than the energies' moved an energy of adsorption by up to 0.009 eV (0.6%), a wider cell (where the site was the same) by 0.01 eV (0.7%), and more held layers by 0.06 eV (3.8%), where the percentages are of those energies' mean size.", "method": "Plane-wave PAW DFT in our DFT code. rev-vdW-DF2 made the structures and vibrations, from starts that learned potentials proposed, and r²SCAN+rVV10, optB88-vdW and RPBE are single points on those structures. optB88-vdW is close kin to rev-vdW-DF2, so their agreement shows little. RPBE has no dispersion, so it binds large fragments too weakly, to the slab and to each other. A star marks what is adsorbed. Energies are electronic, with no zero-point energy unless they say so. PET-MAD ran with D3 dispersion. The slab is Ta27Si60, with its lowest 45 atoms held, in a cell of 1.53 nm² by 25 Å, with a dipole correction. Its k-mesh is 2×2 shifted for structures and 3×3 shifted for energies, which are extrapolated from a Gaussian smearing of 0.2 eV. Each energy had a search for lower electronic states. rev-vdW-DF2's also tested for a magnet, and the other methods have spin only where it found one. In a bond or a structure the slab's atoms are marked (s) and the layer's (l), and z is from the slab's highest atom under the layer alone. Atoms count as bonded within 1.22 times the sum of their covalent radii plus 0.1 Å, and hollows of different stacking aren't told apart. Wavenumbers are with the slab held still, so by the reduced mass the stretch of a bond to one of its atoms is too low, by up to about half where that atom is much the lighter. The layer is held still too, so the stretch of a heavy atom's bond to one of its light atoms can be several times too low. The layer's copies are spectators, and whatever the equation names is added to them. Every structure has that same count, which stay whole on the slab but are arranged anew, and its energy is taken against the layer alone, as its own search arranged it, which needn't be the lowest way. What is added can squeeze the spectators into the rest of a small cell, which can cost more than on a wide face at this coverage. Only a metal atom that is added, bare or in a complex, may bond to spectators, and not if one of its ligands is their like. Any other bond to one counts as another species, and so as another step. Whether such a layer would form, or last at a process's temperature, isn't tested here. Each reactant and product is at its lowest found, in a cell of its own with the whole layer. But SiH4* was sought by landing the free molecule, so a lower form may lie behind a barrier. A path may pass through such a form, and the values still count from the given one.", "the_layer_alone_in_rev-vdW-DF2": {"copies_by_their_bonds": {"F to 1 Si": 12, "F to 1 Si and 1 Ta": 11, "F to 2 Si": 1}, "it_rebuilds_the_face": "It moves atoms of the slab by up to about 1.8 Å."}, "search": "The learned potential PET-MAD began 18 scans and 40 guesses with the bonds half made, tried tops in 112 further arrangements of the spectators, and refined the lowest. A further search put DFT's top on the clean face among the spectators. DFT tried only the lowest few paths, and a lower one may exist. Moves between sites, of the spectators too, are taken to be faster than the step.", "known_errors": ["Against 15 barriers of small molecules on Ru, Rh, Ir and NiAl, derived from measurements (three are those of functionals that match molecular beams, one of them RPBE), the mean absolute error was 0.41 eV (46% of the mean size) in rev-vdW-DF2, 0.50 (55%) in r²SCAN+rVV10, 0.35 (39%) in optB88-vdW and 0.16 (18%) in RPBE. On average rev-vdW-DF2 put the 7 from the gas 0.56 eV (77%) too low, the 5 splittings on the surface 0.29 eV (31%) too low and the 3 recombinations 0.28 eV (22%) too high. In rev-vdW-DF2, 29 differences between them of over 0.2 eV (0.87 on average) were 58% off, and 86% had the right sign. So rev-vdW-DF2 missed our pass mark (0.2 eV and 25%, with differences under 50% off and 85% right in sign). RPBE met it. Trends between faces are barely tested. No measured case had a halogen, a precursor or a large ligand, or was on Mo or a silicide.", "That check is of clean faces. Among spectators only two values were checked, water's binding among O on Ru and CO's barrier to burning among O on Rh (with 0.44 of a layer, against the measured 0.5), and the mean absolute error was 0.18 eV (20% of the mean size) in rev-vdW-DF2, 0.33 (37%) in r²SCAN+rVV10, 0.18 (21%) in optB88-vdW and 0.27 (30%) in RPBE. These are too few for a pass.", "A lower arrangement may exist. A fragment that is no step's reactant has seldom had such a start.", "Of 161 random states and tops on covered faces, a search twice as long from another seed found one lower by over 0.1 eV for 29 (18%), by 1.12 eV at most, and only a higher one for 25. It found one for 1 of the 2 that had none.", "In 14 random cases with no spin in the narrower cells, VASP's r²SCAN+rVV10 gave the saddles' heights over their two ends within 0.008 eV of this program's on average (1.0% of their mean size), and 0.04 eV at worst."], "outcome": "The top is a saddle that was converged on DFT's forces, with a negative curvature along its mode. DFT relaxations from its two sides gave the structures before and after it. Those could stop at 0.05 eV/Å, so either may be a shelf and no true minimum.", "top_above_the_reactants_eV": {"covered": {"rev-vdW-DF2": 2.99, "r²SCAN+rVV10": 3.29, "optB88-vdW": 3.1, "RPBE": 3.22, "range": "0.30 eV, 10% of their mean size (0.30 eV without RPBE)"}, "clean": {"rev-vdW-DF2": 1.59, "r²SCAN+rVV10": 1.7, "optB88-vdW": 1.64, "RPBE": 1.81}}, "top_above_the_products_eV": {"covered": {"r²SCAN+rVV10": 1.44, "optB88-vdW": 1.43, "RPBE": 1.67}, "clean": {"rev-vdW-DF2": 0.68, "r²SCAN+rVV10": 0.74, "optB88-vdW": 0.77, "RPBE": 1.03}}, "reaction_energy_eV": {"covered": {"r²SCAN+rVV10": 1.85, "optB88-vdW": 1.67, "RPBE": 1.55, "signs": "agree"}, "clean": {"rev-vdW-DF2": 0.91, "r²SCAN+rVV10": 0.96, "optB88-vdW": 0.87, "RPBE": 0.78}}, "rise_of_the_top_from_the_clean_face_eV": {"r²SCAN+rVV10": 1.15, "optB88-vdW": 1.01, "RPBE": 1.31, "signs": "agree"}, "rates": {"about": "By transition-state theory, at kT/h over the highest in free energy of the top and the two sides, with no tunnelling, diffusion or count of equivalent paths. Where two fragments meet, a constant is per site, and is to be multiplied by both coverages. The adsorbate's atoms vibrate harmonically on a rigid slab, with imaginary modes and those under 50 cm⁻¹ raised to that, which understates the entropy of what is loosely bound. They leave out the layer's own vibrations and the entropy of its arrangements.", "°C": [200, 300, 400], "forward": {"rev-vdW-DF2_zero_point_change_to_the_top_eV": -0.02, "rev-vdW-DF2_prefactor_over_the_top_at_300_°C_per_s": "2.1e+11", "log10_rate_constant_per_s": {"rev-vdW-DF2": [-20.3, -14.8, -10.9], "r²SCAN+rVV10": [-23.5, -17.4, -13.2], "optB88-vdW": [-21.5, -15.8, -11.7], "RPBE": [-22.8, -16.9, -12.7], "range": [3.2, 2.6, 2.3], "range_without_RPBE": [3.2, 2.6, 2.3]}}, "backward": {"rev-vdW-DF2_zero_point_change_to_the_top_eV": -0.07, "rev-vdW-DF2_prefactor_over_the_top_at_300_°C_per_s": "2.3e+11", "log10_rate_constant_per_s": {"rev-vdW-DF2": [-3.3, -0.8, 1.0], "r²SCAN+rVV10": [-3.2, -0.7, 1.1], "optB88-vdW": [-3.1, -0.6, 1.1], "RPBE": [-5.6, -2.7, -0.7], "range": [2.5, 2.1, 1.8], "range_without_RPBE": [0.2, 0.2, 0.1]}}}, "in_rev-vdW-DF2": {"apart": {"SiH4*": "no bond to the slab", "F*": "F to 1 Si", "HF*": "no bond to the slab", "SiH3*": "Si to 1 Si"}, "along_the_path": {"before": {"eV_against_the_top_on_the_structures_mesh": -2.18, "parting_Si1–H3_Å": 1.49, "forming_H3–F6_Å": 3.0, "bonded": "F to 1 Si"}, "top": {"eV_against_the_top_on_the_structures_mesh": 0.0, "parting_Si1–H3_Å": 2.07, "forming_H3–F6_Å": 1.06, "bonded": "Si to 1 Si; F to 1 Si"}, "after": {"eV_against_the_top_on_the_structures_mesh": -0.9, "parting_Si1–H3_Å": 3.49, "forming_H3–F6_Å": 0.94, "bonded": "Si to 1 Si"}}, "at_the_top": {"bonds_to_the_slab_Å": {"Si1–Si(s)": [2.65], "F6–Si(s)": [2.0]}, "own_bonds_Å": {"Si1–H2": 1.49, "Si1–H4": 1.49, "Si1–H5": 1.49, "H3–F6": 1.06}, "bader_charge_e": -0.07, "bader_charges_e": {"Si1": 2.03, "H2": -0.61, "H3": 0.49, "H4": -0.61, "H5": -0.62, "F6": -0.74}, "work_function_eV": {"the_layer_alone": 6.27, "with_it": 5.89}, "wavenumbers_cm-1": "139i 110 136 172 214 247 291 436 505 675 801 914 917 973 1658 2165 2200 2201", "to_the_nearest_spectators_Å": ["F6–F(l) 2.49", "F6–F(l) 2.52", "H2–F(l) 2.64"], "structure_Å": "Si1 0.00 0.00 1.32; H2 -0.56 -1.36 1.13; H3 1.11 1.51 0.45; H4 1.02 0.02 2.40; H5 -1.07 1.00 1.57; F6 1.14 2.55 0.65; Si(s) 1.18 0.04 -1.06; Si(s) 0.26 3.51 -0.86; F(l) -0.44 4.43 0.25; F(l) -0.81 2.20 -0.91; F(l) -2.19 -3.19 0.14"}}, "notes": ["SiH4* is bound differently on the clean face (Si to 1 Si and 2 Ta; H to 1 Ta (×2)), so the two faces' values are of unlike states."], "doubts": ["Some of these results are doubtful; see the notes after them."], "notes_on_the_results": {"doubts": ["SiH4*, with the layer, moves an atom of the slab by about 1.91 Å, so it doesn't simply lie on the face as that was cut.", "In rev-vdW-DF2 3 of 7 starts of SiH4* didn't stay as they were. The lowest of those became SiH3* + H*, 0.47 eV above the given state, which may be short-lived.", "On PET-MAD 31 of 112 starts of SiH4* broke up, so it may split where it reaches the slab, as most of those starts put it in a ready hole in the layer. Its state is only the lowest that stayed whole.", "In rev-vdW-DF2 2 of 4 starts of SiH4* on the clean face didn't stay as they were. The lowest of those became SiH3* + H*, 0.23 eV above the given state, which may be short-lived.", "F*, with the layer, moves an atom of the slab by about 1.83 Å, so it doesn't simply lie on the face as that was cut.", "HF*, with the layer, moves an atom of the slab by about 1.97 Å, so it doesn't simply lie on the face as that was cut.", "SiH3*, with the layer, moves an atom of the slab by about 1.81 Å, so it doesn't simply lie on the face as that was cut.", "The top, with the layer, moves an atom of the slab by about 1.83 Å, so it doesn't simply lie on the face as that was cut.", "The clean face's top moves an atom of the slab by 1.2 Å, so it doesn't simply lie on the face as that was cut."]}, "run_times": ["a search for a fragment's layers with the learned potential PET-MAD (123 atoms): 4,101 s on 16 vCPUs (AMD EPYC).", "anneals by molecular dynamics, and relaxations with a learned potential, and not DFT (111 atoms): 147 s on one shared H100.", "relaxations with a learned potential, and not DFT (111 atoms): 2 s on one shared H100.", "rev-vdW-DF2 relaxation of a slab in our DFT code, 5 runs (111 atoms): 88 to 235 s each on 16 vCPUs (AMD EPYC, Intel Xeon).", "rev-vdW-DF2 single point on a slab in our DFT code, with a search for lower electronic states, 6 runs (111 to 117 atoms): 29 to 569 s each on 16 vCPUs (AMD EPYC, Intel Xeon).", "a search for a fragment's poses with the learned potential PET-MAD (92 atoms): 251 s on 16 vCPUs (AMD EPYC).", "a search for a step's saddles with the learned potential PET-MAD, 3 runs (93 to 117 atoms): 2,018 to 3,271 s each on 16 vCPUs (AMD EPYC, Intel Xeon).", "a search for a fragment's poses among spectators with the learned potential PET-MAD (116 atoms): 3,296 s on 16 vCPUs (Intel Xeon).", "rev-vdW-DF2 search for a saddle and its ends in our DFT code, with the learned potential PET-MAD choosing the steps, 2 runs (117 atoms): 1,719 to 2,095 s each on 16 vCPUs (AMD EPYC, Intel Xeon).", "r²SCAN+rVV10 single point on a slab in our DFT code, with a search for lower electronic states, 3 runs (111 to 117 atoms): 199 to 518 s each on 16 vCPUs (AMD EPYC, Intel Xeon).", "optB88-vdW single point on a slab in our DFT code, with a search for lower electronic states, 3 runs (111 to 117 atoms): 70 to 122 s each on 16 vCPUs (AMD EPYC, Intel Xeon).", "RPBE single point on a slab in our DFT code, with a search for lower electronic states, 3 runs (111 to 117 atoms): 65 to 221 s each on 16 vCPUs (AMD EPYC, Intel Xeon).", "rev-vdW-DF2 force constants of an adsorbate by finite differences in our DFT code (117 atoms): 1,377 s on 16 vCPUs (Intel Xeon)."]}